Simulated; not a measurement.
{"formula": "Rh5In2As", "space_group": "Pbam", "property": "electric field gradients and quadrupole couplings", "method": {"name": "r²SCAN", "program": "dft", "known_error": "In our tests on 74 crystals, 83 quadrupole couplings of various elements lay typically 10% from the measured ones, and within 25% four times in five, though small ones can be far off."}, "notes": ["The gradients are for atoms at rest. Vzz is the tensor's principal value of largest size. A coupling is the size of eQVzz/h, for the isotope's tabulated quadrupole moment Q (Stone, IAEA, INDC(NDS)-0833, 2021). A site's number counts its element's sites in the structure's order.", "Spin–orbit coupling is left out, which can move the gradients at and beside In. In our tests it moved some heavy elements' by next to nothing, and Bi's in Bi₂Se₃ by over half."], "caution": "Some of these results are doubtful; see the notes after them.", "structure": {"cell": {"a": 5.537, "b": 10.536, "c": 4.198}, "sites": [["Rh", "2a", 0, 0, 0], ["Rh", "4g", 0.1079, 0.2732, 0], ["Rh", "4h", 0.1628, 0.5991, 0.5], ["In", "4h", 0.1338, 0.8534, 0.5], ["As", "2c", 0, 0.5, 0]], "relaxed_in": "r²SCAN", "starting_structure": "a guess, made by putting other elements into another crystal's structure, and relaxing or resizing it with learned potentials"}, "values": {"sites": {"Rh1": {"Vzz_1e21_V_per_m2": 4.78, "asymmetry": 0.17}, "Rh2": {"Vzz_1e21_V_per_m2": 3.66, "asymmetry": 0.46}, "Rh3": {"Vzz_1e21_V_per_m2": -1.63, "asymmetry": 0.32}, "In": {"Vzz_1e21_V_per_m2": 8.2, "asymmetry": 0.15, "isotope": "115In", "quadrupole_coupling_size_MHz": 153, "highest_NQR_line_MHz": 25.5}, "As": {"Vzz_1e21_V_per_m2": 8.36, "asymmetry": 0.33, "Vzz_axis": "at 71° to its shortest bond (to Rh)", "isotope": "75As", "quadrupole_coupling_size_MHz": 62.9, "highest_NQR_line_MHz": 32.0}}}, "ground_state": {"method": "r²SCAN", "program": "dft", "energy_above_hull_meV_per_atom": 71, "magnetic_order": "none"}, "notes_on_the_results": {"notes": ["By Löwdin's projections, As's p orbital along the axis of Vzz holds 1.08 electrons, and the two across it 1.13 each on average. These counts move charge from anions to cations, so they compare only between sites with like neighbours, and to about 0.03 electron. In our tests an imbalance of under 0.2 electron followed the gradient poorly.", "At Rh1, Rh2, Rh3 and In, a coarser mesh of k-points may change the gradient by up to a quarter, or by 0.04 × 10²¹ V/m² where it is small."]}, "run_times": {"this_property": ["r²SCAN single point with electric field gradients, 2 runs (16 atoms): 16 s (378 k-points) and 37 s (780 k-points) on 16 vCPUs (Intel Xeon).", "r²SCAN single point (16 atoms, 378 k-points): 24 s on 16 vCPUs (Intel Xeon).", "Together these used 21 vCPU-minutes."]}}